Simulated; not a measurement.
{"formula": "La2InGa2", "space_group": "Cmmm", "property": "optical response and colour of a metal", "method": {"name": "r²SCAN", "program": "dft", "known_error": "In our tests on 21 metals, its reflectance near 633 nm missed the measured one by 4 percentage points in the median, but by 19 to 28 in copper, TiN and AuAl₂, and in an earlier test by 38 in VN."}, "notes": ["The spectrum is that of independent particles, without local fields or spin–orbit coupling. The free electrons' damping isn't calculated, but taken as 0.1 eV. The transitions between bands are smeared by 0.1 eV, and their lifetimes, which would smooth peaks and dips, are left out.", "A reflectance is a flat surface's at normal incidence, and the colour is that of its mirror reflection in daylight. They and ε are means over polarisations. The film is free-standing and has that mean ε, and the sunlight is AM1.5G. The sphere is far smaller than the wavelength, and a value for a range is a mean over photon energy.", "r²SCAN misplaces the f levels of La, so the transitions from or to them are unreliable.", "The lowest plasmon is taken as the first energy at which ε₁ rises through zero with an ε₂ under 2, or under 5 if that zero is sharp. The strongest peak of energy loss can lie far higher. Over 8 eV ε₁ often grazes zero, so the plasmon can be many eV wide, and another zero could have counted. Its energy hasn't been tested against measurement."], "structure": {"cell": {"a": 4.213, "b": 13.971, "c": 4.507}, "sites": [["La", "4i", 0, 0.1293, 0], ["In", "2c", 0.5, 0, 0.5], ["Ga", "4j", 0, 0.2985, 0.5]], "relaxed_in": "r²SCAN", "starting_structure": "a calculated one from the Alexandria database"}, "values": {"unscreened_plasma_energy_of_free_electrons_eV": 3.0, "least_unscreened_plasma_energy_over_polarisations_eV": 2.49, "polarisation_of_plasmon_and_onset": "along a", "lowest_plasmon_eV": 12.58, "interband_onset_eV": null, "reflectance_percent": {"450 nm": 50, "550 nm": 56, "633 nm": 56, "650 nm": 56}, "permittivity_at_633_nm": {"ε1": -0.52, "ε2": 22}, "interband_ε2": {"0.5 eV": 44, "0.75 eV": 31, "1 eV": 29, "1.25 eV": 31, "1.5 eV": 26, "2 eV": 22, "3 eV": 14, "5 eV": 8.1}, "plasmonic_quality_−ε1/ε2_at_633_nm": 0.02, "colour_CIELAB": {"L*": 79, "a*": -2, "b*": 4, "C*": 5}, "sunlight_absorbed_by_an_opaque_piece_percent": 44, "daylight_through_a_10_nm_film_percent": 22, "width_of_hyperbolic_range_eV": 0.0, "absorption_of_a_small_sphere_in_water_um2_per_um3": {"400 to 700 nm": 16, "700 to 1350 nm": 4.6}, "mean_interband_ε2_from_800_to_2500_nm": 31}, "ground_state": {"method": "r²SCAN", "program": "dft", "energy_above_hull_meV_per_atom": 23, "magnetic_order": "none"}, "notes_on_the_results": {"notes": ["The free electrons' plasma energy is 3.00 eV (3.7 along a, 2.7 along b and 2.5 along c). The plasmon is given for light polarised along a, where the crystal conducts best. That polarisation's ε₁ first rises through zero at 0.72 eV, but with an ε₂ of 21 that is too damped to count as a plasmon. The lowest zero that is sharp, or has little loss, is the plasmon at 12.58 eV.", "For light polarised along a, the ε₂ of the transitions between bands is already over 1 at 0.3 eV, the lowest energy that is looked at, so no onset is given. A clear window, in which it stays under 1 just above the plasmon, is looked for only where the plasmon lies under 5 eV.", "At 633 nm, by axis, ε is 0.04 + 19i along a, 1.4 + 28i along b and −3.0 + 20i along c. Depending on the polarisation, it reflects 53% along a, 58% along b and 57% along c, a contrast of 5 points.", "The absorption of a small sphere of it in water has no strong, clear peak between 0.5 and 5 eV, but rises to 65 μm² per μm³ by 5 eV. The sphere's plasmon needs ε₁ near −3.5 and a small ε₂.", "From 3.63 eV to 4.33 eV, ε₁ is negative for one polarisation and positive for another, and that is the widest of several such stretches. But to count as hyperbolic it has to be larger in size than ε₂ in both, and no such range is 0.05 eV wide. Within that stretch it comes nearest at 3.92 eV, where ε is −1.3 + 9.4i along a, −4.0 + 8.0i along b and 1.4 + 8.4i along c."]}, "run_times": {"this_property": ["r²SCAN single point with independent-particle optics (5 atoms, 480 k-points, 240-point k-mesh for the optics, 92 bands, k·p interpolation between the k-points): 54 s on 4 vCPUs (AMD EPYC)."]}}